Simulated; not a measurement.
{"formula": "BaZrS3", "space_group": "Pnma", "property": "self-trapping of a carrier as a small polaron", "of": {"carrier": "electron"}, "method": {"name": "r²SCAN+rVV10 supercell at one k-point, searched from several distortions in PBEsol, with the carrier's self-interaction avoided by taking its energy from an orbital of the distorted, neutral cell and its forces from a run with a twentieth of it", "program": "VASP 6.6.1, with our DFT code for the permittivities", "known_error": "In 34 cases in oxides and halides, of which only three were free holes, it agreed with measurement on whether a carrier traps itself."}, "notes": ["A starting distortion around a single atom was calculated for Zr, and for no other element.", "The remaining notes are on the crystal's structure and ground state.", "The gap in r²SCAN+rVV10 is typically 20 to 30% too narrow, by our tests."], "structure": {"cell": {"a": 7.098, "b": 9.993, "c": 7.011}, "sites": [["Ba", "4c", 0.0467, 0.25, 0.4902], ["Zr", "4a", 0, 0, 0], ["S", "4c", 0.4951, 0.25, 0.5633], ["S", "8d", 0.2105, 0.533, 0.7105]], "relaxed_in": "r²SCAN+rVV10", "starting_structure": "a calculated one from the Materials Project"}, "values": {"trapping_energy_eV": 0.0}, "ground_state": {"method": "r²SCAN+rVV10", "program": "our DFT code", "energy_above_hull_meV_per_atom": 0, "magnetic_order": "none"}, "notes_on_the_results": {"notes": ["The supercell has 60 atoms, and its images lie 10.0 Å apart. In that cell, at one mean-value k-point, away from Γ, VASP relaxed one starting distortion with PBEsol, in which it never bound the electron, and then that one with r²SCAN+rVV10. In r²SCAN+rVV10, at that k-point, the undistorted cell's lowest empty orbital is 85% on Zr and 12% on S, counting only what lies within spheres about the atoms, which would miss much of it if it is s-like.", "No self-trapped electron was found. From the likeliest starting structure it spread too far to count as localised in both functionals, even when the forces that it exerts on the atoms were artificially increased. So the trapping energy is given as 0. A large polaron, wider than the cell, isn't ruled out."]}, "run_times": {"this_property": ["Our DFT code, r²SCAN single point, 2 runs (20 atoms): 14 s (24 k-points) and 29 s (90 k-points) on 4 vCPUs (Intel Xeon 6975P-C).", "Our DFT code, r²SCAN single point with band energies, 3 runs (20 atoms, 24 k-points): from 25 s (bands at 10 k-points) to 36 s (bands at 57 k-points) on 4 vCPUs, summing to 96 s.", "Our DFT code, r²SCAN DFPT Γ-point phonons, permittivity and Born charges with their ground state (20 atoms, 72 k-points, further k-points of its own for the field's response): 2.7 min on 16 vCPUs (AMD EPYC).", "pydefect, finite-size charge corrections: 4 s on 4 vCPUs (AMD EPYC)."]}}